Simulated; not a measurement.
{"formula": "Ca4InGa", "space_group": "C2/c", "property": "plasma frequency and Fermi velocity", "method": {"name": "r²SCAN", "program": "The DFT code and BoltzTraP2 26.3.1", "known_error": "In our tests on 28 metals, its plasma frequencies missed the measured ones by 13% in the median and were mostly too high, most of all in the magnets Fe and FeSn, at 1.7 and 2.6 times the measured."}, "notes": ["BoltzTraP2 interpolated the bands from 9407 irreducible k-points. The sums over the Fermi surface are at 300 K, without spin–orbit coupling. The plasma frequency is Drude's, unscreened. All electrons are taken to have one mean free path λ, which isn't calculated. Correlations that make electrons heavier are left out.", "These are the figures of the magnetic order that is given, and can change much with that order."], "caution": "The crystal's structure or ground state is in some doubt; see the notes after the results.", "values": {"plasma_frequency_eV": 2.18, "rms_fermi_velocity_1e5_m_per_s": 3.51, "resistivity_times_mean_free_path_1e-16_ohm_m2": 47.7, "lowest_plasma_frequency_eV": 1.07, "highest_plasma_frequency_eV": 3.43, "resistivity_times_mean_free_path_along_best_axis_1e-16_ohm_m2": 24.4, "resistivity_times_mean_free_path_along_worst_axis_1e-16_ohm_m2": 97.4, "spin_polarisation_of_current_percent": -9}, "structure": {"cell": {"a": 9.4, "b": 14.309, "c": 6.044, "beta": 110.21}, "sites": [["Ca", "8f", 0.1187, 0.1743, 0.0636], ["Ca", "8f", 0.1999, 0.4287, 0.345], ["In", "4e", 0, 0.6338, 0.25], ["Ga", "4e", 0, 0.0028, 0.25]], "relaxed_in": "r²SCAN", "starting_structure": "a calculated one from the Alexandria database"}, "ground_state": {"method": "r²SCAN", "program": "dft", "energy_above_hull_meV_per_atom": 58, "magnetic_order": "ferromagnetic", "kind_of_order_is_decided_in_this_method": false}, "notes_on_the_results": {"notes": ["The plasma frequency is 3.43 eV along c, 1.18 normal to the bc plane and 1.07 along b, with a root mean square of 2.18.", "The resistivity times λ is 24.4 × 10⁻¹⁶ Ω m² along c, 85.6 normal to the bc plane and 97.4 along b, with a harmonic mean of 47.7.", "The mean plasma frequency is 1.47 eV for the majority spin and 1.61 eV for the minority spin, which add in squares. In these sums the two spins have 0.08 and 0.39 states per eV and atom, with root-mean-square velocities of 5.91 and 2.83 × 10⁵ m/s. With one relaxation time, the current's spin polarisation is 9%, in favour of the minority spin.", "The remaining notes are on the crystal's structure and ground state.", "The magnetic order is undecided, since the lowest states are too close to rank with confidence. DFT often gives a metal weak moments that the real one lacks, so this one's may not be real."]}, "run_times": {"this_property": ["r²SCAN single point with band energies, 20 runs (12 atoms, 288 k-points, spin-polarised): from 69 s (bands at 64 k-points) to 3.3 min (bands at 1,176 k-points) on 16 vCPUs (AMD EPYC), summing to 42 min.", "BoltzTraP2, band interpolation and Boltzmann transport, 5 runs (12 atoms, 15 bands): from 4 s (64 irreducible k-points) to 68 s (3,145 irreducible k-points) on 4 vCPUs (AMD EPYC), summing to 95 s.", "BoltzTraP2, band interpolation and Boltzmann transport (12 atoms, 15 bands, 9,407 irreducible k-points): 4.5 min on 32 vCPUs (AMD EPYC).", "Together these used 14 vCPU-hours."]}}